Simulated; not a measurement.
{"material": "amorphous Si₂₆Ge₂₅Te₂₅Se₂₄", "family": "selector and phase-change alloys", "design": {"base": "Ge", "second": "Te", "second_percent": 25, "third": "Si", "third_percent": 26, "fourth": "Se", "fourth_percent": 24}, "nominal_atomic_percent": {"Ge": 25.0, "Se": 24.0, "Si": 26.0, "Te": 25.0}, "method": "A learned potential (a NEP) cooled 6 melts of about 100 atoms (starting temperature 1200 K) at 0.7 K/ps, under 0.3 GPa, and another, PET-MAD, annealed them. r²SCAN+rVV10 then relaxed each glass's atoms and volume at 0 K. The melts were cooled under a load, which was chosen to bring six trial glasses near their measured densities. So fast a quench leaves more disorder than a real glass has, and the composition may really crystallise or unmix. VASP then calculated the cells in r²SCAN+rVV10 at one k-point, without spin. A cell counts as relaxed if no force is over 0.15 eV/Å. A learned potential proposes how the ions follow a strain or a field, and directions in which it slides are pinned. That can leave one cell's modulus a fifth too high. The moduli are Voigt's averages, an upper bound. Neighbours are counted within 0.4 Å of the sum of their covalent radii but not across four-membered rings, and their means are over the atoms. The mean bond length averages each kind of bond's median. The formation energy is from the elements' crystals and molecules, whose runs had their own cutoff and k-meshes, with no correction. The electrons' responses are plain r²SCAN's. The spectrum is of independent electrons on a finer mesh, with the empty bands raised by HSE06's shift. Tauc's line is fitted where α is 100,000 to 400,000 per cm. The index is at 1550 nm, from that spectrum alone. The index leaves out the defects' absorption, below the Tauc gap or under 0.25 eV in r²SCAN. A nearly gapless cell's index can be a fifth from the others'.", "check_against_measurements": {"summary": "Against measurements on chalcogenide films and glasses, this method's mean error, and its root-mean-square error in a change, were: density 3% low and 4% (32 cases, and 1 with no value); Young's modulus 14% low and 20% (32 cases); index 7% high and 11% (18 cases); dielectric constant κ 4% high and 24% (8 cases, and 2 with no value); Tauc gap 22% low and 29% (27 cases). Over amorphous materials of all sorts, they were 1% high and 2% for 50 bond lengths, and 1% high and 13% for 53 coordination numbers. Between like materials the Tauc gap did no better than predicting no change. There were too few cases to judge dielectric constant κ. No formation energy or thermal conductivity was compared.", "properties": {"density": {"bar": "met", "least_change_taken_as_resolved": "10%"}, "Young's modulus": {"bar": "missed, with an error in a change of 20%, against a bar of 13% and 44% for predicting no change", "least_change_taken_as_resolved": "22%"}, "refractive index": {"bar": "missed, with an error in a change of 11%, against a bar of 3.5% and 22% for predicting no change", "least_change_taken_as_resolved": "13%"}, "mean bond length": {"bar": "missed, with an error in a change of 2.7% among films, against a bar of 2% and 22% for predicting no change", "least_change_taken_as_resolved": "4%"}, "mean coordination number": {"bar": "missed, with an error in a change of 13% (15% among films), against a bar of 10% and 69% for predicting no change", "least_change_taken_as_resolved": "17%"}}, "failed": {"Tauc gap, between like materials": "an error in a change of 29%, against a bar of 9% and 24% for predicting no change"}}, "remarks": ["Tauc's line is fitted to the cells' mean r²SCAN spectrum of independent electrons, raised by that much, where α is 100,000 to 400,000 cm⁻¹."], "density_g_per_cm3": {"mean": 4.337, "standard_error": 0.019, "cells": 6}, "youngs_modulus_gpa": {"mean": 30.165, "standard_error": 1.932, "cells": 5}, "refractive_index": {"mean": 3.275, "standard_error": 0.06, "cells": 4}, "static_dielectric_constant": {"mean": 13.645, "standard_error": 0.591, "cells": 4}, "tauc_gap_ev": {"mean": 1.078, "standard_error": 0.111, "cells": 4}, "mean_coordination": {"mean": 2.997, "standard_error": 0.006, "cells": 6}, "mean_bond_length_angstrom": {"mean": 2.471, "standard_error": 0.006, "cells": 6}, "formation_energy_ev_per_atom": {"mean": -0.059, "standard_error": 0.003, "cells": 6}, "reuss_lower_bound_on_youngs_modulus_gpa": 28.952, "neighbours": {"Ge": {"Ge": {"number": 1.093, "median_distance_angstrom": 2.52}, "Se": {"number": 0.573, "median_distance_angstrom": 2.463}, "Si": {"number": 0.747, "median_distance_angstrom": 2.417}, "Te": {"number": 1.2, "median_distance_angstrom": 2.692}}, "Se": {"Ge": {"number": 0.597, "median_distance_angstrom": 2.463}, "Si": {"number": 1.493, "median_distance_angstrom": 2.296}}, "Si": {"Ge": {"number": 0.718, "median_distance_angstrom": 2.417}, "Se": {"number": 1.378, "median_distance_angstrom": 2.296}, "Si": {"number": 0.936, "median_distance_angstrom": 2.362}, "Te": {"number": 0.962, "median_distance_angstrom": 2.526}}, "Te": {"Ge": {"number": 1.2, "median_distance_angstrom": 2.692}, "Si": {"number": 1.0, "median_distance_angstrom": 2.526}}}, "spectrum": {"note": "Near and below the gap it includes the defect states that so fast a quench leaves.", "photon_energy_ev": [0.1, 0.6, 1.1, 1.6, 2.1, 2.6, 3.1, 3.6, 4.1], "epsilon_2": [0.0, 0.287, 1.912, 2.658, 5.074, 7.212, 9.143, 10.358, 11.146]}, "notes_on_the_results": {"remarks": ["Cell 2 gave no elastic constants. They came out unstable, which this method's noise can cause.", "HSE06's highest filled and lowest empty levels at Γ, which may be a defect's, lie 0.68, 1.18, 0.88, 1.03 eV apart in the cells. It puts the six levels on each side of the gap 0.37 eV further apart, on average, than r²SCAN does.", "The cells' own indices are 3.323, 3.408, 3.233, 3.129, and those cells' mean density is 4.355 g/cm³."]}, "run_times": ["melt and quench on a learned NEP in LAMMPS, and an anneal on PET-MAD-S 1.6, 6 runs (100 atoms): 806 to 1,260 s each on 4 vCPUs (AMD EPYC, Intel Xeon).", "r²SCAN+rVV10 relaxation in VASP, 6 runs (100 atoms): 324 to 997 s each on 16 vCPUs (AMD EPYC, Intel Xeon).", "r²SCAN response to a field in VASP, 4 runs (100 atoms): 1,270 to 4,344 s each on 16 vCPUs (AMD EPYC, Intel Xeon).", "r²SCAN+rVV10 force constants in VASP, 4 runs (100 atoms): 414 to 634 s each on 16 vCPUs (AMD EPYC, Intel Xeon).", "r²SCAN+rVV10 elastic constants in VASP, 5 runs (100 atoms): 638 to 1,378 s each on 16 vCPUs (AMD EPYC, Intel Xeon).", "HSE06 levels in VASP, 4 runs (100 atoms): 153 to 209 s each on 16 vCPUs (AMD EPYC, Intel Xeon).", "r²SCAN optical spectrum in VASP, 4 runs (100 atoms): 499 to 812 s each on 16 vCPUs (AMD EPYC, Intel Xeon).", "r²SCAN+rVV10 elastic constants in VASP, with no result: 1,738 s on 16 vCPUs (AMD EPYC)."]}